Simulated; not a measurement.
{"formula": "PbSe", "space_group": "Fm-3m", "property": "effective masses", "method": {"name": "HSE06 with spin–orbit coupling and without phonons, as the bare bands' conductivity masses, averaged over each edge's carriers at 300 K", "program": "dft"}, "notes": ["The remaining notes are on the crystal's structure and ground state.", "Without spin–orbit coupling, the gap in r²SCAN+rVV10 of a compound of Pb, Bi or Po can be far wider than the real one, as it is in PbTe and Bi₂Te₃.", "With spin–orbit coupling a gap in r²SCAN+rVV10 is usually too narrow, so it needn't be nearer the real one than the gap without."], "caution": "Some of these results are doubtful; see the notes after them.", "values": {"electron_mass_mₑ": 0.069, "electron_density_of_states_mass_mₑ": 0.14, "effective_density_of_conduction_states_at_300_K_per_cm3": 1.3e+18, "hole_mass_mₑ": 0.072, "hole_density_of_states_mass_mₑ": 0.15, "effective_density_of_valence_states_at_300_K_per_cm3": 1.4e+18}, "measured": ["The measured electron mass is 0.04 ± 0.008 mₑ, the transverse mass, at 4 K (quoted by Egerton, thesis, 1968).", "The measured hole mass is 0.034 ± 0.007 mₑ, the transverse mass, at 4 K (quoted by Egerton, thesis, 1968).", "Measured: electron mass 0.07 m_e (300 K).", "Measured: electron mass 0.3 m_e (average weighted mass).", "Measured: hole mass 0.34 m_e (halite).", "Measured: hole mass 0.34 m_e (300 K).", "Measured: hole mass 0.34 m_e (weighted average)."], "structure": {"cell": {"a": 6.14}, "sites": [["Pb", "4a", 0, 0, 0], ["Se", "4b", 0.5, 0.5, 0.5]], "relaxed_in": "r²SCAN+rVV10", "starting_structure": "a measured one from the Crystallography Open Database"}, "ground_state": {"method": "r²SCAN+rVV10", "program": "dft", "energy_above_hull_meV_per_atom": 0, "magnetic_order": "none"}, "notes_on_the_results": {"notes": ["Electrons at 300 K, from the DFT code's levels in HSE06, with spin–orbit coupling. The sums are on a k-mesh of 780,448 points, which is filled where there are carriers. HSE06's levels were found at 84 distinct points, and give a gap of 0.14 eV. The electrons lie in four valleys at L.", "Over all their valleys, the conductivity mass is 0.069 mₑ in all directions. The density-of-states mass is 0.14 mₑ, and so the complexity factor is 2.9, which is that mass over the conductivity mass's harmonic mean in all three directions, both unrounded, to the power 3/2. Among the calculated states within 0.1 eV of the edge, the next band lies at least 1.58 eV higher at the same wavevector.", "The least direct gap is only 0.14 eV. Light masses often go nearly as that gap, and then share HSE06's error in it. Their mean at 300 K can be well above the mass at the edge itself.", "Holes at 300 K, from the DFT code's levels in HSE06, with spin–orbit coupling. The sums are on a k-mesh of 702,464 points, which is filled where there are carriers. HSE06's levels were found at 83 distinct points, and give a gap of 0.14 eV. The holes lie in four valleys at L.", "Over all their valleys, the conductivity mass is 0.072 mₑ in all directions. The density-of-states mass is 0.15 mₑ, and so the complexity factor is 2.9, which is that mass over the conductivity mass's harmonic mean in all three directions, both unrounded, to the power 3/2. Among the calculated states within 0.1 eV of the edge, the next band lies at least 1.59 eV lower at the same wavevector.", "The remaining notes are on the crystal's structure and ground state.", "An estimate puts this formula's other structure higher. It rests on a stored DFT result in the DFT code's r²SCAN+rVV10."], "on_the_method": {"known_error": "We have no test on so narrow a gap, and in our tests on 15 crystals without moments and with gaps over 1 eV, HSE06's electron masses were typically 10% from the measured ones, while holes' are less sure."}}, "run_times": {"this_property": ["HSE06 single point (2 atoms, 6×6×6 k-mesh): 4 s on 16 vCPUs (Intel Xeon).", "r²SCAN single point with band energies, 2 runs (2 atoms, 5×5×5 k-mesh, bands at 34 k-points): 3 to 4 s each on 4 vCPUs (Intel Xeon).", "r²SCAN+SOC single point with band energies, 2 runs (2 atoms, 5×5×5 k-mesh, bands at 34 k-points): 16 s each on 4 vCPUs (Intel Xeon).", "HSE06+SOC single point with band energies, 23 runs (2 atoms, 5×5×5 k-mesh): from 13 s (bands at 1 k-point) to 4.5 min (bands at 20 k-points) on 16 vCPUs, summing to 26 min.", "Together these used 7.1 vCPU-hours."]}}